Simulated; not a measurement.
{"formula": "Rb6SeBr2Cl2", "space_group": "C2/m", "property": "refractive index and optical absorption", "method": {"name": "r²SCAN+rVV10 by independent particles, moved to HSE06's gap, without excitons, local fields, phonons or spin–orbit coupling", "program": "dft", "known_error": "In our tests on 54 crystals with direct gaps over 1.2 eV, it missed the refractive index measured below the gap by 3% on average, while Abbe numbers were about a quarter too high, and absorption near the edge was often only half the measured."}, "notes": ["The onsets share the error of HSE06's gap. In our tests on 150 semiconductors to which it gave 1 to 4 eV, HSE06 missed the measured gap by 0.3 eV on average, and was up to about 1 eV too narrow in ionic ones.", "The remaining notes are on the crystal's structure and ground state.", "The gap in r²SCAN+rVV10 is typically 20 to 30% too narrow, by our tests."], "caution": "Some of these results are doubtful; see the notes after them.", "structure": {"cell": {"a": 8.287, "b": 14.513, "c": 8.321, "beta": 109.82}, "sites": [["Rb", "4i", 0.2396, 0, 0.7648], ["Rb", "8j", 0.2287, 0.1748, 0.2191], ["Se", "2a", 0, 0, 0], ["Br", "4h", 0, 0.1734, 0.5], ["Cl", "4g", 0, 0.3419, 0]], "relaxed_in": "r²SCAN+rVV10", "starting_structure": "a calculated one from the Alexandria database"}, "values": {"refractive_index_at_long_wavelengths": 1.62, "electronic_permittivity": 2.62, "refractive_index_at_589_nm": 1.69, "refractive_index_at_589_nm_by_polarisation": {"along b": 1.65, "nearly perpendicular to the bc plane": 1.7, "at 4° from c": 1.71}, "birefringence_at_long_wavelengths": 0.025, "birefringence_at_589_nm": 0.06, "abbe_number": null, "onset_of_direct_absorption_at_1_per_μm_eV": 2.53, "onset_above_band_gap_eV": 0.07, "onset_of_direct_absorption_at_10_per_μm_eV": 3.17, "direct_absorption_at_589_nm_per_μm": 0, "efficiency_of_an_ideal_solar_cell_0.5_μm_thick_by_direct_absorption_percent": 10.4}, "ground_state": {"method": "r²SCAN+rVV10", "program": "dft", "energy_above_hull_meV_per_atom": 69, "magnetic_order": "none"}, "notes_on_the_results": {"notes": ["Every transition is moved up by 0.65 eV, which makes the least direct gap 2.46 eV, as in HSE06. That is also its band gap.", "The transition across r²SCAN+rVV10's least direct gap, at Γ, is weak: its Kane energy 2|p|²/m is 0.36 eV, as a mean over polarisations. The first transition at that point whose mean Kane energy is 1 eV or more lies 2.64 eV higher.", "Some polarisation reaches 1 per μm at 2.48 eV, and at 2.58 eV all of them do, a spread of 0.11 eV. The first polarisation lies at 24° from c and the last along b, 90° apart.", "Up to 9 eV, the mean ε₂, smoothed by 0.1 eV, has peaks of 0.95 at 3.2 eV, 1.4 at 5.6 eV and 2.7 at 8.3 eV.", "The mean index rises by 0.1274 from 656 to 486 nm, for an Abbe number of 5.4, which doesn't count, since the crystal absorbs at or near those wavelengths.", "Sunlight (AM1.5G) offers 6.7 mA/cm² above the band gap of 2.46 eV, of which a film 500 nm thick on a mirror, with no reflection at its front, absorbs 5.2. With only the radiative loss of a perfect absorber with that gap, a film's efficiency would be 10.4%.", "Spin–orbit coupling, which is left out, narrows the band gap by 0.07 eV, and may move the onsets by as much."]}, "run_times": {"this_property": ["HSE06 single point with band energies (11 atoms, 3×3×3 k-mesh, bands at 5 k-points): 17 s on 16 vCPUs (Intel Xeon).", "r²SCAN+rVV10 single point with independent-particle optics (11 atoms, 36 k-points, 127 bands, k·p interpolation between the k-points): 56 s on 4 vCPUs (Intel Xeon).", "r²SCAN+rVV10 single point with independent-particle optics (11 atoms, 36 k-points, 1 k-point for the optics, 25 empty bands): 37 s on 4 vCPUs (Intel Xeon).", "Together these used 11 vCPU-minutes."]}}